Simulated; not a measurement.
{"formula": "RbAgF4", "space_group": "I4/mcm", "property": "effective masses", "method": {"name": "r²SCAN without spin–orbit coupling or phonons, as the bare bands' conductivity masses, averaged over each edge's carriers at 300 K", "program": "The DFT code and BoltzTraP2 26.3.1"}, "notes": ["A carrier's mass is the harmonic mean over directions.", "The distance to the next band is the least at one k-point, among the states within 0.1 eV of the edge.", "Coordinates of k are in the reciprocal axes of the conventional cell.", "The remaining notes are on the crystal's structure and ground state.", "In our tests on oxides and fluorides of Cu or Ag that is beyond divalent, the gap in r²SCAN was typically 45 to 65% narrower than HSE06's, which may itself be too wide."], "caution": "Some of these results are doubtful; see the notes after them.", "values": {"electron_mass_mₑ": 8.5, "electron_masses_by_direction_mₑ": {"in the ab plane": 14, "along c": 4.7}, "electron_density_of_states_mass_mₑ": 11, "effective_density_of_conduction_states_at_300_K_per_cm3": 9.5e+20, "conduction_bottom_at": "zone-boundary point k = (0.5, 0.5, 0)", "distance_to_the_next_conduction_band_eV": 0.0, "hole_mass_mₑ": 6.6, "hole_masses_by_direction_mₑ": {"in the ab plane": 4.9, "along c": 22}, "hole_density_of_states_mass_mₑ": 6.5, "effective_density_of_valence_states_at_300_K_per_cm3": 4.1e+20, "valence_top_at": "zone-boundary point k = (0, 0, 1)", "distance_to_the_next_valence_band_eV": 0.0}, "structure": {"cell": {"a": 5.984, "c": 12.238}, "sites": [["Rb", "4a", 0, 0, 0.25], ["Ag", "4d", 0, 0.5, 0], ["F", "16l", 0.1626, 0.6626, 0.1094]], "relaxed_in": "r²SCAN", "starting_structure": "a calculated one, made by putting other elements into a structure from the Materials Project or the Crystallography Open Database and relaxing it with the learned potential PET-OMat"}, "ground_state": {"method": "r²SCAN", "program": "dft", "energy_above_hull_meV_per_atom": 9, "magnetic_order": "none"}, "notes_on_the_results": {"notes": ["The gap of these bands, 2.33 eV, is well under HSE06's with spin–orbit coupling, 3.97, so their edges may be other states than the real ones, or have other shapes.", "The remaining notes are on the crystal's structure and ground state.", "The crystal lies 9 meV per atom above another structure of this formula, one built by analogy with a form of RbMnF₄, in space group P2_1/c."], "on_the_method": {"known_error": "We have no test on bands as narrow as its electrons' and holes', whose masses depend strongly on the functional, and whose real carriers often hop as small polarons."}}, "run_times": {"this_property": ["r²SCAN single point with band energies, 2 runs (12 atoms, 75 k-points): 10 s (bands at 30 k-points) and 10 s (bands at 36 k-points) on 4 vCPUs (AMD EPYC).", "r²SCAN single point with band energies, 3 runs (12 atoms, 75 k-points): from 10 s (bands at 189 k-points) to 14 s (bands at 320 k-points) on 16 vCPUs, summing to 34 s.", "BoltzTraP2, band interpolation and Boltzmann transport (12 atoms, 8 bands, 215 irreducible k-points): 10 s on 4 vCPUs (AMD EPYC).", "Together these used 11 vCPU-minutes."]}}